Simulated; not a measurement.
{"formula": "Sr2MoO4", "space_group": "Immm", "property": "Bader charges", "method": {"name": "r²SCAN+U (U = 2.7 eV on Mo), with Bader's analysis of the density", "program": "our DFT code", "known_error": "In our tests on over 100 crystals, our DFT code's and VASP's mean charges of an element differed by 0.01 e in the median, and by about 0.3 e at most, in perchlorates, where our DFT code's match a calculation with all the electrons."}, "notes": ["Sites are numbered by element in the order of the structure's list, and are given only where an element's atoms differ by 0.05 e or more.", "A Bader charge is not an oxidation state: in a salt it's usually smaller, and in an alloy it also counts how the atoms share the space.", "Our own script averages the atoms' charges, and gives any maximum of the density on a bond between two like atoms of a non-metal or metalloid to those atoms.", "Electrons between the atoms, as in an electride, count as an atom's unless the density has a maximum there.", "The remaining notes are on the crystal's structure and ground state.", "r²SCAN+U can choose the wrong magnetic order, or give one to a crystal that really has none.", "With a U, an order of the d orbitals can distort a crystal far more than it really does."], "caution": "The crystal's structure or ground state is in some doubt; see the notes after the results.", "values": {"mean_charges_e": {"Sr": 1.59, "Mo": 2.29, "O": -1.37}, "charges_of_unlike_sites_e": {"O1": -1.28, "O2": -1.34, "O3": -1.43}, "mean_basin_volumes_Å3": {"Sr": 16.8, "Mo": 10.0, "O": 14.1}}, "structure": {"cell": {"a": 3.887, "b": 4.014, "c": 12.824}, "sites": [["Sr", "4i", 0, 0, 0.3517], ["Mo", "2a", 0, 0, 0], ["O", "2b", 0, 0.5, 0.5], ["O", "2d", 0.5, 0, 0.5], ["O", "4i", 0, 0, 0.1632]], "relaxed_in": "r²SCAN+U (U = 2.7 eV on Mo)", "starting_structure": "a calculated one from the Materials Project"}, "ground_state": {"method": "r²SCAN+U", "program": "our DFT code", "energy_above_hull_meV_per_atom": 6, "magnetic_order": "antiferromagnetic", "kind_of_order_is_decided_in_this_method": false}, "notes_on_the_results": {"notes": ["The remaining notes are on the crystal's structure and ground state.", "The crystal's relaxation began in space group I4/mmm with 7 atoms in the primitive cell, and didn't keep that symmetry.", "The magnetic order is undecided, since the states that were compared may fill their orbitals differently.", "Against the structure on which the magnetic orders were first compared, the lowest one's relaxation strains the crystal by up to 1.8%.", "The crystal comes out as a metal with its U, which suits insulators: a U favours moments, and an order of charges or orbitals that would open a gap can be missed."]}, "run_times": {"this_property": ["Our DFT code, r²SCAN+U single point with Bader charges (14 atoms, 480 k-points, spin-polarised): 79 s on 16 vCPUs (AMD EPYC)."]}}